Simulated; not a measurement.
{"formula": "Ag2MgCrF7", "space_group": "Imma", "property": "dielectric response", "method": {"name": "r²SCAN+U (U = 1 eV on Cr) finite displacements for the vibrations and the Born charges, by forces and Berry phases, and HSE06 perturbation theory for the electronic permittivity, at 0 K, in its magnetic order", "program": "dft", "known_error": "In our tests of this method on magnetic insulators in which HSE06 gave a value, most of them with a U, the electronic permittivity was typically 5% from the measured one (12 crystals, whose mean errors reached 10%), and the static one typically 7% (15, many measured at room temperature, whose mean errors reached 21%)."}, "notes": ["Perturbation theory here doesn't take r²SCAN with spin, so the electronic permittivity is HSE06's, on the same structure.", "The indices and the reflectance, at normal incidence, hold well below the gap and above the vibrations, and the polarisability is by Clausius and Mossotti's relation. A single permittivity is a mean over directions, and the single index and the reflectance follow from the mean electronic permittivity. The principal indices are listed lowest first, and the birefringence is their spread.", "Tensors have x along a and y in the plane of a and b, and a Born tensor is that of the atom at its site's listed position, with a row for each direction of the field. An element's sites are numbered in the structure's order.", "The listed frequencies are harmonic, at Γ and transverse, with each degenerate set given once, and a negative one is imaginary. Stability away from Γ wasn't calculated.", "The remaining notes are on the crystal's structure and ground state.", "In our tests on five chlorides and bromides, the gap in r²SCAN with a U was up to 1.5 eV too narrow. We have tested no fluoride, whose gap may be several eV too narrow.", "r²SCAN+U can choose the wrong magnetic order, or give one to a crystal that really has none."], "caution": "Some of these results are doubtful; see the notes after them.", "values": {"static_permittivity": null, "electronic_permittivity": 2.46, "ionic_permittivity": null, "refractive_index": 1.57, "principal_refractive_indices": [1.566, 1.566, 1.577], "birefringence": 0.011, "reflectance_below_the_gap": 0.049, "electronic_polarisability_Å3_per_formula_unit": 11.2, "static_permittivity_tensor": null, "electronic_permittivity_tensor": [[2.49, 0, 0], [0, 2.45, 0], [0, 0, 2.45]], "born_charges_e": [{"site": "Ag1", "mean": 1.39, "tensor": [[1.51, 0, 0], [0, 1.24, 0.07], [0, 0.09, 1.43]]}, {"site": "Ag2", "mean": 1.38, "tensor": [[1.47, 0, -0.22], [0, 1.5, 0], [-0.22, 0, 1.16]]}, {"site": "Mg", "mean": 2.21, "tensor": [[2.03, 0, 0.23], [0, 2.3, 0], [-0.05, 0, 2.3]]}, {"site": "Cr", "mean": 3.08, "tensor": [[3.16, 0, 0], [0, 3.02, -0.33], [0, -0.45, 3.05]]}, {"site": "F1", "mean": -1.16, "tensor": [[-1.24, 0, 0], [0, -1.21, 0], [0, 0, -1.04]]}, {"site": "F2", "mean": -1.18, "tensor": [[-0.88, 0, 0], [0, -1.11, 0.37], [0, 0.38, -1.57]]}, {"site": "F3", "mean": -1.13, "tensor": [[-1.29, -0.38, -0.21], [-0.35, -1.16, -0.22], [-0.13, -0.18, -0.94]]}], "infrared_active_frequencies_cm-1": [-12, -8, 32, 44, 67, 70, 71, 87, 116, 117, 136, 149, 161, 189, 198, 210, 220, 252, 253, 265, 270, 284, 299, 301, 401, 414, 429, 445, 486, 488, 513, 548, 556, 567], "permittivity_that_each_adds": null, "other_optical_frequencies_cm-1": [32, 52, 67, 93, 145, 148, 152, 152, 161, 193, 196, 198, 223, 223, 227, 262, 291, 292, 309, 316, 412, 429, 434, 446, 477, 543, 555, 560, 578], "highest_polar_longitudinal_frequency_cm-1": 632}, "structure": {"cell": {"a": 7.281, "b": 10.237, "c": 7.663}, "sites": [["Ag", "4a", 0, 0, 0], ["Ag", "4c", 0.25, 0.25, 0.25], ["Mg", "4d", 0.25, 0.25, 0.75], ["Cr", "4b", 0, 0, 0.5], ["F", "4e", 0, 0.25, 0.8421], ["F", "8h", 0, 0.0929, 0.2818], ["F", "16j", 0.1912, 0.1148, 0.573]], "relaxed_in": "r²SCAN+U (U = 1 eV on Cr)", "starting_structure": "a guess, made by putting other elements into another crystal's structure, and relaxing or resizing it with learned potentials"}, "ground_state": {"method": "r²SCAN+U", "program": "dft", "energy_above_hull_meV_per_atom": 0, "magnetic_order": "antiferromagnetic", "kind_of_order_is_decided_in_this_method": false}, "notes_on_the_results": {"notes": ["The static permittivity is too unsure to count as a result. A polar vibration, at 12i cm⁻¹, is too near zero to tell whether the crystal would distort, since for such a vibration a real frequency under 20 cm⁻¹ can't be told from an imaginary one. From the electrons and the real vibrations alone, the static permittivity would be 6.11 along a, 14.4 along b and 8.46 along c, with a mean of 9.67. That leaves out a polar vibration that came out imaginary or at zero, so a real crystal's value may be far higher for a field along that vibration's dipole.", "The lowest optical vibration's kinetic energy is 98% Ag, and the highest one's 100% F.", "By site, the lowest vibration's kinetic energy is 98% Ag2.", "The structure's symmetry forbids piezoelectricity.", "For comparison, the crystal was relaxed again and calculated wholly in PBEsol, with a U of 2.8 eV on Cr. Its volume there is 0.1% smaller. Its gap on the k-mesh is then 1.77 eV. That gives a mean electronic permittivity of 2.89 and no firm static one, with the lowest vibration at 18i cm⁻¹. That relaxation, and any run in PBEsol with phonons or Berry phases, count in this record's times, but not in its values.", "The remaining notes are on the crystal's structure and ground state.", "The magnetic order is undecided, since the lowest states are too close to rank with confidence.", "The gap depends on the order: in r²SCAN+U and on the same k-points, another state, with a net moment of 3.0 μB per formula unit, has a gap that is 0.17 eV narrower."]}, "run_times": {"this_property": ["r²SCAN+U finite-difference Γ-point phonons with their ground state (22 atoms, 72 k-points, spin-polarised): 20 min on 16 vCPUs (Intel Xeon).", "r²SCAN+U single point with Berry-phase polarisation, 22 runs (22 atoms, 4×4×4 k-mesh, spin-polarised): 18 to 49 s each on 16 vCPUs, summing to 11 min.", "HSE06 single point (22 atoms, 16 k-points, spin-polarised): 40 s on 16 vCPUs (Intel Xeon).", "HSE06 DFPT permittivity and Born charges with their ground state (22 atoms, 16 k-points, further k-points of its own for the field's response, spin-polarised): 6.7 min on 32 vCPUs (Intel Xeon).", "PBEsol+U single point (22 atoms, 45 k-points, spin-polarised): 28 s on 4 vCPUs (Intel Xeon).", "PBEsol+U single point (22 atoms, 5×5×5 k-mesh, spin-polarised): 10 s on 16 vCPUs (AMD EPYC).", "PBEsol+U relaxation (22 atoms, 45 k-points, spin-polarised, 5 steps): 15 s on 16 vCPUs (Intel Xeon).", "PBEsol+U single point with band energies, 2 runs (22 atoms, 5×5×5 k-mesh, spin-polarised): 11 s (bands at 34 k-points) and 16 s (bands at 78 k-points) on 16 vCPUs (AMD EPYC).", "PBEsol+U DFPT Γ-point phonons, permittivity and Born charges with their ground state (22 atoms, 72 k-points, further k-points of its own for the field's response, spin-polarised): 6.8 min on 16 vCPUs (Intel Xeon).", "Together these used 14 vCPU-hours."]}}